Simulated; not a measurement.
{"film": "amorphous Ga–Zn oxide (Ga:Zn = 2:1)", "defect": "one added H", "series": "Added H atoms in amorphous Ga–Zn oxide (Ga:Zn = 2:1), from site to site", "method": "Plane-wave PAW DFT in our DFT code, at the one k-point (¼, ¼, ¼) and at the film's own fixed lattice. r²SCAN found the structures, with the middle of a smooth cutoff at 330 eV in the searches and then at 540 eV. HSE06, DD-PBE0 and HISS are single points at those structures, at 510 eV. DD-PBE0 has 1/ε∞ = 0.313 of exact exchange, by the film's calculated ε∞, and HISS is a double range-separated hybrid. An even number of electrons was relaxed without spin, and then tested for a lower magnetic state in r²SCAN, but in the hybrids only at saddles with a narrow gap. \"HSE06, relaxed\" is no single point, but has each structure converged again in HSE06. At each charge DFT relaxed starting structures about the site, and for a full shell that stayed there a learned potential proposed more. The lowest form at the site was taken, which needn't be the lowest in the cell. Where hops were searched, it then settled, step by step, into any lower minimum that it reaches with its electrons kept, either over less than 0.2 eV or, if that minimum is no hop away, by a way no higher than its lowest hop. Values are for the settled form unless they say otherwise. H was searched throughout one sphere, of radius 3.5 Å about an O, so its forms lie at different places. At +1 it's a hydroxyl. At −1 it was searched as H⁻ on metal, and separately as a hydroxyl beside two electrons that metals trap within 4.2 Å of the H, and a level takes the lower of those in each method unless it says otherwise. That second search mostly began by drawing two metals together as the O between them made way. It had no learned potential, hops or settling, so how fast its form arises is unknown, and charge 0 wasn't started from it. A formation energy has the Fermi level at the conduction edge, counts O from ½O₂ and H from ½H₂ at rest, and has Kumagai and Oba's correction for a charge's images. A level (q/q′) is the Fermi level at which those charges tie. Levels are counted from the same method's conduction edge in the perfect cell, with its atoms at rest, so a negative one is in the gap and a positive one in the band. That edge is at Γ, from a 2×2×2 mesh. Electrons that spread over more than a quarter of the atoms are the band's, and give no value. Atoms' shares and charges, lengths and harmonic wavenumbers are r²SCAN's. A free energy adds the ideal gas and three modes for each atom that comes or goes, and no other change in the film's vibrations or edges. To see whether the glass itself had relaxed, each full shell's form was undone, with any missing O put back in the best of up to 25 holes. A form one hop away wasn't, and may include such a gain. It's the end of one of the lowest few hops, and others may end lower. In, Ga and Zn count as bonded to O within 2.65, 2.35 and 2.5 Å, and to H within 2.45, 2.2 and 2.25. A bond to O is broken or made if it passes that by 0.15 Å on both sides. Coordinates are in Å from the O, the vacant site, the H or the middle of two H.", "film's_making": "The film is modelled by 8 cubic, periodic and stoichiometric cells of 168 atoms, with no surface and no hydrogen of their own. A learned potential cooled each from a melt, at 10 K/ps from 1,900 to 700 K, at no pressure. r²SCAN relaxed the cells to zero pressure, though a cube keeps a shear stress of about 1 GPa, and aged them: it put a vacancy (neutral, and +2) or a proton at each O, or a hydride beside each metal atom, relaxed, undid that and relaxed again, and kept any form that was over 0.04 eV lower with no O–O or metal–metal bond. A wider search can still find lower ones. A sputtered or ALD film isn't made so, and its structure may differ.", "known_errors": "At 34 sites r²SCAN's search was repeated with twice the effort and another seed. Of their 60 forms, 49 kept their energy within 0.05 eV. Seven came out lower, by up to 0.4 eV (about 30% of r²SCAN's gap), and four higher, by up to 0.75. Forms in five compositions were relaxed again in cells eight times as large, in r²SCAN at the lower cutoff and with no new search. Some bare vacancies then gave their electrons to the band, and fell by 0.4 to 1.5 eV (30% of r²SCAN's gap or more), so the small cell can hold forms that a film wouldn't. They were all three neutral ones whose filled level lay within 0.3 eV of the conduction edge, three of 13 from there to 0.7, and seven of nine at +1 within 0.6, but none of 13 deeper forms. With electrons kept at the defect, 39 levels moved by 0.05 eV (root mean square; 4% of that gap), and 81 formation energies by 0.06, but 20 others, in which more than five atoms move over 0.5 Å, by 0.18 (15%). At the same structures, 16 r²SCAN levels differed in VASP by 0.04 eV, and 40 formation energies by 0.07 (root mean squares; 3 and 5% of the gap). From each method's conduction edge, 29 levels lay on average 0.57 eV higher in r²SCAN than in the RPA with G₀W₀'s edge, and 0.40 higher in HSE06 (19 and 14% of G₀W₀'s gap). DD-PBE0's and HISS's differed from the RPA's by 2 and 5% of it (root mean squares), though their gaps are 17% wider. Those tests were made before the hydroxyl was searched at −1. With about twice the starts its energy stayed within 0.05 eV at 17 of 24 sites, fell at six, by up to 0.3 eV (about 25% of r²SCAN's gap), and rose at one, by 0.4. A site then also starts from the whole cell's other minima, which lowered about one in eight, by a median of 0.3 eV and up to 1.2. Others may be missed by as much. In cells eight times as large, 20 forms with two electrons trapped beside one H were relaxed again too. Five of the nine whose filled level lay over r²SCAN's conduction edge or within 0.3 eV of it gave them to the band, but none of 11 deeper ones. With their electrons kept, their levels moved by 0.05 eV (root mean square; 3% of r²SCAN's gap). With the hydroxyl, 13 r²SCAN levels differed in VASP by 0.02 eV (2% of the gap), and 11 lay on average 0.57 eV over the RPA's, HSE06's 0.36 over, DD-PBE0's 0.04 under and HISS's 0.06 over (19, 12, 1 and 2% of G₀W₀'s gap). The correction for images puts its whole charge at the H, which by a model of two point charges lowers its level by about 0.02 eV.", "lab_check": "We found no measured thermodynamic level or formation energy of this defect in an amorphous film, so those and their trends with composition are unchecked. r²SCAN and HSE06 make H a shallow donor in crystalline ZnO, In₂O₃ and β-Ga₂O₃, as H or muonium is observed to be, while DD-PBE0 and HISS put its (+1/−1) level 0.3 eV under β-Ga₂O₃'s conduction edge. In dense amorphous InGaZnO₄ each method makes the lowest H⁺ stabler than the lowest H⁻ up to the conduction edge, in all eight cells, and in HSE06 no neutral atom was stable at any of 58 sites, as measured carriers and muons imply. A hydroxyl beside two trapped electrons, which was searched after that check, is stabler than the cell's lowest H⁺ at the edge in one of them in DD-PBE0 and HISS, and in none in r²SCAN or HSE06. With no bar set, H⁻'s filled level there (at the 50 or so sites where it stood out from the valence band) was on average 27% shallower in HSE06 than a measured state that grows with H but may be OH's, and 3 to 6% deeper in HISS and DD-PBE0. Five of hydrogen's harmonic wavenumbers in crystalline ZnO and In₂O₃ were 5.3% from measured ones in r²SCAN (root mean square, with the stretches' anharmonicity taken out), which just misses our bar of 5%. HSE06's gap of amorphous InGaZnO₄ is 21% under measured ones, and DD-PBE0's and HISS's are 8 to 9% over.", "cell": {"atoms": "Ga48 Zn24 O96", "side_Å": 12.79, "film's_density_g/cm³": 5.08}, "site": "cell 5, site 164, an O that was chosen at random, apart from its cell's others", "cell's_gap_eV": {"r²SCAN": 2.04, "HSE06": 3.27, "DD-PBE0": 4.62, "HISS": 4.23, "HSE06, relaxed": 3.29}, "calculated_static_permittivity_in_the_correction": 10.4, "charges": [{"charge": "+1", "starting_structures": "55, of which 12 went to another place or bonding", "hydrogen_is": "a hydroxyl", "hydrogen": [{"nearest_O_Å": 0.973, "next_O_Å": 2.07, "between_those_O_Å": 2.98, "nearest_O's_metals": "Ga at 1.88 Å (4 O), Ga at 1.93 Å (5 O)", "Bader_charge_e": 0.63}], "from_the_chosen_site_Å": 2.97, "film's_change": {"furthest_move": "Ga by 1.42 Å", "move_over_0.5_Å": "2 Ga, 1 O and 1 Zn", "bonds_broken": "3 Ga–O and 2 Zn–O", "bonds_made": "4 Ga–O"}, "atoms_within_3.5_Å_xyz": "H 0.00 0.00 0.00; O -0.40 0.00 0.88; O 1.09 -0.85 -1.55; Ga -1.54 -1.54 1.19; O 0.62 2.16 -1.23; Ga -0.60 1.53 1.96; O 2.54 0.71 0.66; O -0.72 -2.64 -0.12; Ga 2.60 -0.77 -0.44; Zn 1.21 0.77 -2.55; Ga 1.76 2.33 0.21; O -2.26 1.31 -1.38; Ga 0.38 -2.58 -1.62; O 2.15 -2.02 0.85; O 0.73 2.75 1.67; O -2.17 2.19 1.32; Ga -1.09 2.82 -1.45; O -3.17 -0.61 0.94; Ga -3.24 1.10 0.24; O -0.57 -2.05 2.76", "H's_wavenumbers_cm⁻¹": [3588, 1010, 552], "formation_energy_eV": {"r²SCAN": -0.09, "HSE06": 0.2, "DD-PBE0": 0.76, "HISS": 0.56, "HSE06, relaxed": 0.22}, "of_which_the_images'_correction_in_r²SCAN_eV": 0.15, "to_add_for_a_free_energy_eV": {"for its H, against 0.05 bar of H₂": {"100 °C": 0.43}}}, {"charge": "0", "searched_without": "any start from the hydroxyl beside trapped electrons, which with one electron may be a form too, and the lowest", "starting_structures": "2, of which 2 gave electrons to the conduction band", "no_form": "r²SCAN found none here, and the hybrids weren't tried."}, {"charge": "−1", "searched_as": "H⁻ on metal", "starting_structures": "45, of which 6 went to another place or bonding and 2 gave electrons to the conduction band", "hydrogen_is": "H on metal", "hydrogen": [{"nearest_O_Å": 2.389, "its_metals": "Ga at 1.69 Å (4 O), Ga at 1.76 Å (4 O)", "Bader_charge_e": -0.49}], "from_the_chosen_site_Å": 2.89, "film's_change": {"furthest_move": "O by 0.38 Å"}, "atoms_within_3.5_Å_xyz": "H 0.00 0.00 0.00; Ga 0.44 0.32 -1.60; Ga 0.33 1.20 1.24; O -0.82 0.08 2.24; O -0.58 -1.32 -1.91; O 1.31 1.89 -0.93; O 2.22 0.57 1.16; Zn -0.06 -2.61 -0.47; O 1.85 -2.08 -0.20; O -1.02 1.28 -2.28; O -0.82 2.62 0.67; Zn -2.29 -0.13 -2.00; Ga 2.48 -1.23 1.31; O 1.99 -0.29 -2.56; O -1.87 -2.78 0.27", "H's_wavenumbers_cm⁻¹": [1619, 1202, 686], "highest_filled_Kohn–Sham_level_with_over_8%_on_H,_where_near_or_over_the_valence_edge_eV": {"r²SCAN": -1.49, "HSE06": -2.51, "DD-PBE0": -3.79, "HISS": -3.35, "HSE06, relaxed": -2.52}, "formation_energy_eV": {"r²SCAN": 0.8, "HSE06": 0.58, "DD-PBE0": -0.01, "HISS": 0.14, "HSE06, relaxed": 0.56}, "of_which_the_images'_correction_in_r²SCAN_eV": 0.15, "a_lower_form_one_hop_away": {"hop": "H moves among the metals", "barrier_in_r²SCAN_eV": 0.74, "formation_energy_eV": {"r²SCAN": 0.49, "HSE06": 0.31, "DD-PBE0": -0.25, "HISS": -0.08, "HSE06, relaxed": 0.29}}, "to_add_for_a_free_energy_eV": {"for its H, against 0.05 bar of H₂": {"100 °C": 0.33, "250 °C": 0.46}}}, {"charge": "−1", "searched_as": "a hydroxyl beside two trapped electrons", "starting_structures": "84, of which 4 gave electrons to the conduction band, 5 trapped their charge elsewhere in the film and 15 went to another place or bonding", "hydrogen_is": "a hydroxyl", "hydrogen": [{"nearest_O_Å": 0.967, "next_O_Å": 2.19, "between_those_O_Å": 2.62, "nearest_O's_metals": "Zn at 2.02 Å (4 O), Zn at 2.11 Å (5 O), Ga at 2.23 Å (4 O)", "Bader_charge_e": 0.57}], "trapped_electrons": {"of_the_highest_filled_level": "Ga with 3 O has 23% (and gains 0.77 e), Ga with 4 O has 14% (and gains 0.42 e)", "closest_of_those_metals": "Ga–Ga at 2.58 Å, against 3.46 in the perfect film"}, "from_the_chosen_site_Å": 3.08, "film's_change": {"furthest_move": "O by 2.61 Å", "move_over_0.5_Å": "3 O, 3 Zn and 1 Ga", "bonds_broken": "1 Ga–O and 3 Zn–O", "bonds_made": "1 Ga–O and 3 Zn–O"}, "atoms_within_3.5_Å_xyz": "H 0.00 0.00 0.00; O 0.78 -0.55 -0.17; O -1.63 -1.41 0.41; Ga -0.47 -2.25 -0.90; Zn 1.26 -0.38 -2.13; Zn 2.27 0.24 1.09; O 0.80 1.45 -2.12; O -2.30 1.58 0.14; O 1.69 2.10 0.92; Ga 1.28 2.59 -0.76; O -0.31 -1.45 -2.61; Ga -3.00 -0.17 0.20; O -1.46 0.50 2.67; O 1.65 -1.05 2.48; Ga 0.04 -0.44 3.14; O 3.44 0.10 -0.53; Ga -2.11 2.02 1.92", "H's_wavenumbers_cm⁻¹": [3725, 901, 584], "trapped_electrons'_Kohn–Sham_level_eV": {"r²SCAN": -1.61, "HSE06": -2.43, "DD-PBE0": -3.64, "HISS": -3.14, "HSE06, relaxed": -2.45}, "formation_energy_eV": {"r²SCAN": 0.75, "HSE06": 0.55, "DD-PBE0": 0.03, "HISS": 0.28, "HSE06, relaxed": 0.53}, "of_which_the_images'_correction_in_r²SCAN_eV": 0.1, "relaxed_at_+1,_in_r²SCAN_at_the_lower_cutoff": {"over_the_form_given_at_+1_eV": 0.53, "film's_furthest_atom_from_its_first_place_Å": 1.18}}], "level_(+1/−1)_from_the_conduction_edge_eV": {"r²SCAN": 0.42, "HSE06": 0.17, "DD-PBE0": -0.38, "HISS": -0.21, "HSE06, relaxed": 0.15}, "that_level_with_each_form_at_−1_eV": {"searched as H⁻ on metal": {"r²SCAN": 0.44, "HSE06": 0.19, "DD-PBE0": -0.38, "HISS": -0.21, "HSE06, relaxed": 0.17}, "searched as a hydroxyl beside two trapped electrons": {"r²SCAN": 0.42, "HSE06": 0.17, "DD-PBE0": -0.37, "HISS": -0.14, "HSE06, relaxed": 0.15}}, "that_level_with_the_lower_forms_one_hop_away_eV": {"r²SCAN": 0.29, "HSE06": 0.05, "DD-PBE0": -0.51, "HISS": -0.32, "HSE06, relaxed": 0.03}, "stable_charge_at_the_conduction_edge,_before_any_hop": {"r²SCAN": "+1", "HSE06": "+1", "DD-PBE0": "−1", "HISS": "−1", "HSE06, relaxed": "+1"}, "those_methods_agree_on_it": false, "notes": ["At charge +1, the film doesn't go back once the defect is undone, but in r²SCAN stays 0.47 eV over where it began.", "In the second form at −1, the film doesn't go back once the defect is undone, but in r²SCAN stays 0.31 eV over where it began."], "note_on_the_runs": "A run of rough relaxations has up to four, with the time of all and the steps of the longest.", "run_times": ["rough r²SCAN relaxations of a search, in our DFT code, 54 runs (168 to 169 atoms): 62 to 2,579 s each on 4 vCPUs (AMD EPYC, Intel Xeon).", "relaxations with a learned potential, and not DFT, 2 runs (169 atoms): 6 to 11 s each on one shared H100.", "r²SCAN relaxation and single point, in our DFT code, 6 runs (168 to 169 atoms): 138 to 497 s each on 8 vCPUs (AMD EPYC, Intel Xeon).", "single points in HSE06, DD-PBE0, HISS, with the search for lower states, in our DFT code, 4 runs (168 to 169 atoms): 39 to 46 s each on one H100.", "HSE06 relaxation and single point, in our DFT code, 4 runs (168 to 169 atoms): 25 to 27 s each on one H100.", "r²SCAN force constants by finite differences, in our DFT code, 3 runs (169 atoms): 233 to 1,004 s each on 8 vCPUs (AMD EPYC, Intel Xeon).", "the molecule H₂ in each method, in our DFT code (2 atoms): 56 s on one H200.", "single points in r²SCAN, HSE06, DD-PBE0, HISS, with the search for lower states, in our DFT code (168 atoms): 124 s on one H100.", "single points in HSE06, with the search for lower states, in our DFT code (168 atoms): 37 s on one H100."]}